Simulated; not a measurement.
{"formula": "NaAg2SnF8", "space_group": "P2/m", "property": "effective masses", "method": {"name": "r²SCAN+rVV10 without spin–orbit coupling or phonons, as the bare bands' conductivity masses, averaged over each edge's carriers at 300 K", "program": "The DFT code and BoltzTraP2 26.3.1"}, "notes": ["A carrier's mass is the harmonic mean over directions.", "The distance to the next band is the least at one k-point, among the states within 0.1 eV of the edge.", "The moments are held in their order, which a real crystal may have lost at 300 K. Another order, even of nearly the same energy, can halve or double a heavy mass.", "Values are capped at 50 mₑ. A heavier mass is only rough, and the interpolation's noise can make it far too light.", "The remaining notes are on the crystal's structure and ground state.", "r²SCAN+rVV10 can choose the wrong magnetic order, or give one to a crystal that really has none."], "caution": "Some of these results are doubtful; see the notes after them.", "structure": {"cell": {"a": 4.796, "b": 7.002, "c": 5.258, "beta": 96.38}, "sites": [["Na", "1a", 0, 0, 0], ["Ag", "2l", 0.5, 0.2464, 0.5], ["Sn", "1b", 0, 0.5, 0], ["F", "2m", 0.3851, 0, 0.2637], ["F", "2n", 0.364, 0.5, 0.2301], ["F", "4o", 0.1212, 0.2929, 0.7858]], "relaxed_in": "r²SCAN+rVV10", "starting_structure": "a calculated one from the Alexandria database"}, "values": {"electron_mass_mₑ": "over 50", "electron_masses_by_direction_mₑ": {"along b": 34, "at 10° from [101]": "over 50", "at 4° from [10−1]": "over 50"}, "electron_density_of_states_mass_mₑ": 22, "effective_density_of_conduction_states_at_300_K_per_cm3": 2.7e+21, "distance_to_the_next_conduction_band_of_its_spin_eV": 1.85, "hole_mass_mₑ": 36, "hole_masses_by_direction_mₑ": {"along b": 16, "at 5° from [101]": "over 50", "at 11° from [10−1]": "over 50"}, "hole_density_of_states_mass_mₑ": 21, "effective_density_of_valence_states_at_300_K_per_cm3": 2.5e+21, "distance_to_the_next_valence_band_of_its_spin_eV": 0.3}, "ground_state": {"method": "r²SCAN+rVV10", "program": "dft", "energy_above_hull_meV_per_atom": 51, "magnetic_order": "antiferromagnetic"}, "notes_on_the_results": {"notes": ["Electrons: 34.1 mₑ along b, 85 at 10° from [101] and 490 at 4° from [10−1], with a harmonic mean of 70. Their density-of-states mass, with all bands and valleys, is 22.5 mₑ. At the edge's own wavevector, the next band of its spin lies 3.73 eV higher. Among the states within 0.1 eV of the edge, that vertical distance falls to about 1.85 eV.", "Holes: 15.7 mₑ along b, 57 at 5° from [101] and 680 at 11° from [10−1], with a harmonic mean of 36.2. Their density-of-states mass, with all bands and valleys, is 21.4 mₑ. At the edge's own wavevector, the next band of its spin lies 0.36 eV lower. Among the states within 0.1 eV of the edge, that vertical distance falls to about 0.30 eV.", "The gap of these bands, 0.55 eV, is well under HSE06's, 1.19, so their edges may be other states than the real ones, or have other shapes.", "The magnetic cell is twice as large as the crystal's primitive cell. That folds the bands, so the next band can be the same one, brought from another wavevector.", "The remaining notes are on the crystal's structure and ground state.", "The crystal's relaxation moved far from the starting structure.", "Where a spin is spread over several atoms, as here, the gap in r²SCAN+rVV10 was typically about half of HSE06's in our tests."], "on_the_method": {"known_error": "We have no test on magnets or on bands as narrow as its electrons' and holes', whose masses depend strongly on the functional, and whose real carriers often hop as small polarons."}}, "run_times": {"this_property": ["r²SCAN+rVV10 single point with band energies, 5 runs (24 atoms, 128 k-points, spin-polarised): from 23 s (bands at 2 k-points) to 2.3 min (bands at 320 k-points) on 16 vCPUs (Intel Xeon), summing to 6.4 min.", "BoltzTraP2, band interpolation and Boltzmann transport (24 atoms, 6 bands, 87 irreducible k-points): 3 s on 4 vCPUs (Intel Xeon).", "Together these used 1.7 vCPU-hours."]}}